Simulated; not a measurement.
{"formula": "V2MoRh", "space_group": "Cmcm", "property": "magnetic ordering temperature, exchange couplings and magnons", "method": {"name": "r²SCAN linear response, with a classical Monte Carlo", "program": "The DFT code and UppASD 6.0.2"}, "notes": ["The spins are turned slightly, with all the electrons free to relax, and the energy is mapped on E = −Σ J e·e over pairs of unit vectors, so a positive J favours parallel spins.", "The Curie–Weiss temperature is much rougher than an ordering temperature, and can have the wrong sign where couplings compete.", "A coupling's neighbours are the number of such pairs that an atom of its first site has, on average.", "The remaining notes are on the crystal's structure and ground state.", "r²SCAN can give a metal moments that are too large, or that the real one lacks, and can choose the wrong order."], "caution": "Some of these results are doubtful; see the notes after them.", "values": {"curie_temperature_K": 187, "mean_field_temperature_K": 215, "curie_weiss_temperature_K": 215, "model_keeps_the_order": true, "magnon_bandwidth_meV": 293, "spin_wave_stiffness_meV_Å2": 877, "exchange_stiffness_pJ_per_m": 6.1, "mean_spins_with_what_they_induce_μB": {"V": 0.49}, "chief_couplings": [{"pair": "V–V", "distance_Å": 2.95, "neighbours": 1, "J_meV": 2.9}, {"pair": "V–V", "distance_Å": 3.0, "neighbours": 2, "J_meV": 4.62}, {"pair": "V–V", "distance_Å": 3.04, "neighbours": 2, "J_meV": 3.49}, {"pair": "V–V", "distance_Å": 3.15, "neighbours": 1, "J_meV": 3.65}, {"pair": "V–V", "distance_Å": 4.21, "neighbours": 2, "J_meV": 2.95}, {"pair": "V–V", "distance_Å": 4.3, "neighbours": 2, "J_meV": 2.15}, {"pair": "V–V", "distance_Å": 4.3, "neighbours": 4, "J_meV": 1.27}, {"pair": "V–V", "distance_Å": 5.27, "neighbours": 2, "J_meV": 2.66}, {"pair": "V–V", "distance_Å": 5.27, "neighbours": 2, "J_meV": 0.61}]}, "structure": {"cell": {"a": 6.105, "b": 8.588, "c": 4.241}, "sites": [["V", "8g", 0.2418, 0.1236, 0.25], ["Mo", "4c", 0, 0.8698, 0.25], ["Rh", "4c", 0, 0.3843, 0.25]], "relaxed_in": "r²SCAN", "starting_structure": "a calculated one from the Open Quantum Materials Database"}, "ground_state": {"method": "r²SCAN", "program": "dft", "energy_above_hull_meV_per_atom": 30, "magnetic_order": "ferrimagnetic"}, "notes_on_the_results": {"notes": ["In this calculation it is a metal. The moments on Mo (0.31 μB) and Rh (0.10 μB) count as induced, and not as spins. Induced moments are by Hirshfeld's partitioning.", "All of one atom's couplings add up to: V +55.5 meV. The model fades them out between 12 and 24 Å, and each sum is of the faded ones, though the chief couplings are given whole.", "In the model this order is stable against every small turn, so no spiral, canting or other order lies lower.", "Moments this small change their size as they turn, which the model leaves out, so the temperatures may be wrong by a factor of two or more.", "The magnons are from linear spin-wave theory without anisotropy. Their stiffness is the geometric mean of three principal values that run from 730 to 970 meV Å². The higher magnons would be broadened by the electrons' spin flips. The model holds these small moments at a fixed size, so its magnons may be far off.", "The response is on a k-mesh of 1,000 points, with a smearing of 0.1 eV.", "A metal's distant couplings converge slowly. In our test on 142 metals of up to 16 atoms, by the force theorem, a k-mesh 1.5 times as fine, with the couplings faded out by 36 Å, changed the mean-field temperature by a median 1%. It changed those stiffnesses and magnon speeds that we would give as values by a median 3%, and one in ten by over 14%, and it reversed the order's stability against small turns in 9 of the metals."]}, "run_times": {"this_property": ["r²SCAN single point (8 atoms, 175 k-points, spin-polarised, light settings): 11 s on 4 vCPUs (AMD EPYC).", "r²SCAN single point with exchange couplings (8 atoms, 1,000 k-points, spin-polarised): 11 min on 16 vCPUs (Intel Xeon).", "UppASD, classical Heisenberg Monte Carlo temperature scan with the model's ground state and spin waves (4 spins and 4,180 couplings per cell, supercells of some thousands of spins): 7.1 min on 4 vCPUs (AMD EPYC).", "Together these used 3.4 vCPU-hours."]}}